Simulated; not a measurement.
{"formula": "BaYbCdP2", "space_group": "Cmc2_1", "property": "plasma frequency and Fermi velocity", "method": {"name": "r²SCAN+rVV10", "program": "The DFT code and BoltzTraP2 26.3.1", "known_error": "In our tests on 28 metals, its plasma frequencies missed the measured ones by 13% in the median and were mostly too high, most of all in the magnets Fe and FeSn, at 1.7 and 2.6 times the measured."}, "notes": ["BoltzTraP2 interpolated the bands from 436 irreducible k-points. The sums over the Fermi surface are at 300 K, without spin–orbit coupling. The plasma frequency is Drude's, unscreened. All electrons are taken to have one mean free path λ, which isn't calculated. Correlations that make electrons heavier are left out.", "r²SCAN+rVV10 puts ytterbium's filled 4f states too high, so the real crystal may be a semiconductor, with no Fermi surface.", "The remaining notes are on the crystal's structure and ground state.", "r²SCAN binds trivalent Yb too weakly, by about 0.6 eV for each Yb atom beyond its usual error, and divalent YbCl₂ by 0.4, in our tests against measurement."], "caution": "Some of these results are doubtful; see the notes after them.", "structure": {"cell": {"a": 4.27, "b": 17.498, "c": 6.848}, "sites": [["Ba", "4a", 0, 0.1972, 0], ["Yb", "4a", 0, 0.0275, 0.3056], ["Cd", "4a", 0, 0.4033, 0.1368], ["P", "4a", 0, 0.1652, 0.5171], ["P", "4a", 0, 0.4482, 0.5151]], "relaxed_in": "r²SCAN+rVV10", "starting_structure": "a calculated one from the Open Quantum Materials Database"}, "values": {"plasma_frequency_eV": 0.61, "rms_fermi_velocity_1e5_m_per_s": 1.61, "resistivity_times_mean_free_path_1e-16_ohm_m2": 331, "lowest_plasma_frequency_eV": 0.35, "highest_plasma_frequency_eV": 0.92, "resistivity_times_mean_free_path_along_best_axis_1e-16_ohm_m2": 161, "resistivity_times_mean_free_path_along_worst_axis_1e-16_ohm_m2": 841}, "ground_state": {"method": "r²SCAN+rVV10", "program": "dft", "energy_above_hull_meV_per_atom": 0, "magnetic_order": "none"}, "notes_on_the_results": {"notes": ["The plasma frequency is 0.92 eV along a, 0.41 along c and 0.35 along b, with a root mean square of 0.61. On their own k-mesh, these sums have 0.14 states per eV and atom at the Fermi level.", "The resistivity times λ is 161 × 10⁻¹⁶ Ω m² along a, 599 along c and 841 along b, with a harmonic mean of 331.", "In this method it has few carriers, whose number rests on a slight overlap of the bands, so these figures are only rough.", "The remaining notes are on the crystal's structure and ground state.", "r²SCAN puts ytterbium's filled 4f states too high, which often closes a gap. In that functional the crystal's electrons nearly fill whole bands, so the real one may well be a semiconductor.", "Spin–orbit coupling takes the ground state's density of states at the Fermi level from 0.20 to 2.28 per eV per atom. So large a change may come from a sharp peak, and is then unreliable."]}, "run_times": {"this_property": ["r²SCAN+rVV10 single point with band energies, 5 runs (10 atoms, 162 k-points): from 9 s (bands at 80 k-points) to 40 s (bands at 320 k-points) on 16 vCPUs, summing to 92 s.", "BoltzTraP2, band interpolation and Boltzmann transport, 3 runs (10 atoms, 16 bands): from 4 s (80 irreducible k-points) to 5 s (436 irreducible k-points) on 4 vCPUs (Intel Xeon), summing to 13 s.", "Together these used 25 vCPU-minutes."]}}